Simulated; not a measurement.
{"formula": "Ni2PtSb", "space_group": "P4/mmm", "property": "orbital make-up of the electronic states", "method": {"name": "r²SCAN, with Löwdin's projections of the states", "program": "our DFT code", "known_error": "In our tests on 61 crystals, our DFT code and VASP agreed within 0.05 eV on a centre and 1 point on a share nine times in ten, but another choice of orbitals often changes a share by 10 to 60% of itself, and typically moves a centre by 0.1 eV, or by 0.3 for an early metal's d and 0.7 for a metal's p."}, "notes": ["Our DFT code projects the states on free atoms' orbitals, made orthogonal by Löwdin's method, and our own script averages over energy, so counts and shares are approximate.", "A shell's centre is the mean energy of the middle 80% of its filled states, over all its element's atoms, and its marks are the means around their 10% and 90% points. Its count includes its share of the bonds, so a formally empty shell has one too.", "Energies are from the Fermi level, and states are counted down to −12 eV, or −17 for Sb 5s and Sb 5p. A shell may have gaps between its marks, so its centre is a mean and needn't be a level. Weight in a distant band can pull a mark far out, and the centre too.", "Densities of states are of both spins, and are converged to about 5%, except beside narrow peaks and in dips. Those at the Fermi level are averaged over about 0.1 eV, so beside a steep edge they take in its tail.", "The rest of the states lies in shells that aren't named, such as most elements' outer s, or in no orbital, as between the atoms. Most metals' empty p shells aren't projected on, so their neighbours' counts and shares take in part of that weight.", "These states are calculated without spin–orbit coupling, which would split Pt 5d and Sb 5p."], "caution": "The crystal's structure or ground state is in some doubt; see the notes after the results.", "values": {"filled_shells": {"Ni 3d": {"electrons_per_atom": 8.9, "centre_eV": -1.93, "lower_mark_eV": -4.1, "upper_mark_eV": -0.8}, "Pt 5d": {"electrons_per_atom": 9.1, "centre_eV": -4.09, "lower_mark_eV": -6.2, "upper_mark_eV": -1.5}, "Sb 5s": {"electrons_per_atom": 1.6, "centre_eV": -10.99, "lower_mark_eV": -12.8, "upper_mark_eV": -3.6}, "Sb 5p": {"electrons_per_atom": 3.4, "centre_eV": -5.64, "lower_mark_eV": -7.9, "upper_mark_eV": -2.2}}, "states_at_the_fermi_level_per_eV_per_atom": 0.48, "mean_states_per_eV_per_atom_in_ranges_from_the_fermi_level": {"−1.5 to 0 eV": 1.24, "−0.3 to 0 eV": 0.46, "0 to 0.3 eV": 0.69, "0 to 1.5 eV": 0.5}, "shares_at_the_fermi_level_percent": {"Ni 3d": 58, "Sb 5p": 18, "Pt 5d": 17, "Sb 5s": 2, "the rest": 6}, "states_at_the_fermi_level_per_eV_per_atom_of_its_element": {"Ni 3d": 0.56, "Pt 5d": 0.32, "Sb 5s": 0.044, "Sb 5p": 0.34}}, "structure": {"cell": {"a": 3.92, "c": 3.64}, "sites": [["Ni", "2e", 0, 0.5, 0.5], ["Pt", "1a", 0, 0, 0], ["Sb", "1c", 0.5, 0.5, 0]], "relaxed_in": "r²SCAN", "starting_structure": "a calculated one from the Alexandria database"}, "ground_state": {"method": "r²SCAN", "program": "our DFT code", "energy_above_hull_meV_per_atom": 101, "magnetic_order": "antiferromagnetic", "kind_of_order_is_decided_in_this_method": false}, "notes_on_the_results": {"notes": ["Within 1.5 eV of the Fermi level the density of states, per eV and atom and averaged over about 0.1 eV, is highest (2.98) at the lower end of that range. Within 1.5 eV of the Fermi level it is lowest (0.28) at the upper end of that range.", "The remaining notes are on the crystal's structure and ground state.", "The magnetic order is undecided, since the lowest states are too close to rank with confidence. Only some starts reach its moments, and DFT often gives such a metal moments that the real one lacks, so this one's may not be real."]}, "run_times": {"this_property": ["Our DFT code, r²SCAN single point with density of states (8 atoms, 9×9×9 k-mesh, 17×17×17 k-mesh for the density of states, spin-polarised): 43 s on 16 vCPUs (AMD EPYC)."]}}